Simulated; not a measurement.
{"title": "HF breaking the last Si–Si back bond of (*Si)SiH₂(OH), with H₂O as the proton's relay, on Si(111), with one H on each top Si atom", "sort": "cleavage of the last back bond", "process": "chemical etching, by neutral molecules or atoms in a vacuum, with no ions, light or solvent", "equation": "(*Si)SiH₂(OH) + HF(g) + H₂O(g) → *SiH + H₂O(g) + SiH₂F(OH)(g)", "notation": "A star marks an atom that is bound to the rest of the solid, a dot a dangling bond, and (g) one molecule or atom in the gas.", "surface": "Si(111), with one H on each top Si atom. In place of one H, a further Si atom with H, H and OH was bound to the surface.", "molecules": ["HF, hydrogen fluoride", "H₂O, water"], "series": [{"series": "A molecule breaks one of a surface atom's bonds (the etchant: HF; the surface: Si(111), with one H on each top Si atom; the site: 1; the bond: to *Si (a back bond); the atom's end groups: H₂(OH); the atom's bonds to the solid: 1; the added atom: Si)", "what_changes": "the proton's relay", "here": "H₂O"}, {"series": "A molecule breaks one of a surface atom's bonds (the etchant: HF; the proton's relay: H₂O; the surface: Si(111), with one H on each top Si atom; the site: 1; the bond: to *Si (a back bond); the atom's bonds to the solid: 1; the added atom: Si)", "what_changes": "the atom's end groups", "here": "H₂(OH)"}], "method": {"slab": "The slab was cut from the bulk crystal, with 3 bilayers and an H-capped back. The lowest bilayer and its H are held. For this record DFT relaxed all but the 27 held atoms of the slab's 76 (Si₅₅H₂₀O), in a periodic cell of 11.53 by 11.53 Å at 120° (1.15 nm²) that is 27.5 Å high.", "dft": "Plane-wave PAW DFT, with a cutoff of 570 eV (around which the plane waves fade out), a 2×2 mesh of k-points shifted from Γ by 0.5 and 0.5 of a step, Gaussian smearing of 0.01 eV and a dipole correction. Each gas is one molecule in a box, at the same cutoff. Structures were converged on r²SCAN+rVV10's own forces, to 0.03 eV/Å unless a doubt says otherwise, by our optimiser, in which a learned potential only chooses the next point. Each energy is then a single point with a search for lower electronic states, magnetic ones included. The values in HSE06-D3(BJ), rev-vdW-DF2, RPBE and ωB97M-V are such single points on r²SCAN+rVV10's structures, and not those methods' own minima or saddles. RPBE has no dispersion term, so can put a state that dispersion binds, as it does a large adsorbed molecule, far too high.", "search": "Paths were searched with the potential PET-MAD (PET-MAD-S 1.6, learned from r²SCAN without spin), with D3(BJ) added. From 1 choice of reacting atoms it relaxed 176 poses with the bonds half made, tried to climb from 29 of them to saddles, and drove the bonds from 16 other starts, and found 43 paths, repeats included. 7 of the lowest paths were then tried in DFT. The record gives one that runs downhill from the gas if there is one, and otherwise the lowest, preferring those without side reactions. Each saddle has a negative curvature in DFT, and was followed down on both sides. A lower path, or another reaction altogether, may exist. Any barrier between the gas and the path's start wasn't searched for in DFT. Beside those counts, a second search from 37 new starts, with another learned potential, offered DFT two further paths. The lowest product was also sought by a second search, from new starts. Adsorbed forms were then sought again, by 236 relaxations on PET-MAD, this time also keeping those in which a proton passes to a base. DFT relaxed none of the new forms.", "clusters": "A value “on a cluster” is the slab's in ωB97M-V, plus the named method's less ωB97M-V's on H15FO2Si5, which is cut from each structure around the reacting atoms, with H on its 9 cut bonds. A gas is its own cluster. Those runs are the DFT code's, all-electron and scalar-relativistic, with the functionals in x2c-TZVPPall with added diffuse functions, and with no counterpoise correction. CCSD(T) is on restricted Hartree–Fock orbitals, with a frozen core and frozen natural orbitals, in x2c-TZVPPall, and MP2 adds the step to x2c-QZVPPall with diffuse functions, without extrapolating. Whatever the cluster leaves out, such as most of a molecule's binding by dispersion, stays the hybrid's. As a test of the cut, the change from r²SCAN+rVV10 to ωB97M-V in the barrier differs by 0.07 eV between cluster and slab, or 6% of that value.", "zero_point_terms": "They are harmonic, from the vibrations of 14 atoms at and around the reacting bonds, with all the others held.", "warnings": "The optimiser's points go through the program's interface for dynamics, which can warn of a trajectory's energy whenever the search jumps to an unrelated structure. A real change of electronic state at a given structure shows against its single point, and is then listed as a doubt."}, "known_errors": ["Where 17 saddles from the same search were set against experiments, mostly for small molecules on silicon and metals, r²SCAN+rVV10's energy from the gas was off by 0.38 eV on average (70% of their mean size), and too low in 16. Against seven measured activation energies of eliminations from silanes, halodisilanes and germanes in the gas, r²SCAN+rVV10 with zero-point terms was off by 0.18 eV on average (8%), and missed our mark on the changes between like reactions (0.28 eV off, or about 100% of their mean size). On those molecules ωB97M-V (7%) and CCSD(T) (5%) met our marks. The highest step of one atom's removal didn't predict the measured activation energies of eight whole etches of Si and SiO₂, and missed our mark. Three of those, all by halogens or their atoms, had a stage for which no path to a stable product was found, and the other five were off by 0.8 eV on average (about 80%).", "In a random 44 steps with a whole barrier, a harder search from another seed moved that by a mean 0.04 eV (3%), and lowered no highest saddle by over 0.05 eV, but in two it found only a barrier 0.3 or 0.5 eV (5 or 48%) higher. Of eight with a partial or stray path, it lowered one by 1.05 eV (75% of those barriers' mean). Of 11 with no barrier, it gave a saddle in one. ", "Energies are electronic ones, extrapolated to no smearing, with no zero-point, thermal or entropy terms and no spin–orbit coupling. They hold for this slab and coverage, and the slab's size wasn't varied for this case.", "A lower adsorbed form may still lie nearby. "], "reacting_bonds": {"mechanism_searched": "The reacting Si atom gains F, and the Si atom from which it parts gains H. The proton goes by way of H₂O, which takes it and gives up one of its own.", "site_and_mechanism": "by a relay", "bonds_to_form": ["Si72–F77", "O79–H78", "Si46–H80"], "bonds_to_break": ["F77–H78", "O79–H80", "Si72–Si46"]}, "outcome": "Two saddles were found on the path.", "values": [{"quantity": "barrier", "definition": "The energy of saddle 1 less that of the adsorbed complex. It's the path's largest rise from a minimum to a later saddle. The path itself starts 0.06 eV above the latter, and no barrier between those two was calculated.", "eV": {"r²SCAN+rVV10": 1.26, "CCSD(T) on a cluster": 1.52, "HSE06-D3(BJ)": 1.34, "rev-vdW-DF2": 1.25, "RPBE": 1.44, "ωB97M-V": 1.39}, "agreement": "The slab's 4 methods with dispersion span 0.14 eV, or 11% of r²SCAN+rVV10's value.", "zero_point_term_to_add_eV": {"r²SCAN+rVV10": 0.0}}, {"quantity": "saddle's energy from the gas", "definition": "The energy of saddle 1 less that of the reactants apart. It's negative where the saddle lies below the gas's level.", "eV": {"r²SCAN+rVV10": 0.27, "CCSD(T) on a cluster": 0.68, "HSE06-D3(BJ)": 0.43, "rev-vdW-DF2": 0.35, "RPBE": 1.0, "ωB97M-V": 0.51}, "agreement": "The slab's 4 methods with dispersion agree on the sign, and span 0.24 eV, or 89% of r²SCAN+rVV10's value. RPBE, without dispersion, has the same sign as r²SCAN+rVV10.", "zero_point_term_to_add_eV": {"r²SCAN+rVV10": 0.18}}, {"quantity": "reverse barrier", "definition": "The energy of saddle 1 less that of the path's end. It's the largest such rise on the way back from the path's end.", "eV": {"r²SCAN+rVV10": 1.95, "CCSD(T) on a cluster": 2.38, "HSE06-D3(BJ)": 1.91, "rev-vdW-DF2": 1.9, "RPBE": 2.25, "ωB97M-V": 2.25}, "agreement": "The slab's 4 methods with dispersion span 0.35 eV, or 18% of r²SCAN+rVV10's value.", "zero_point_term_to_add_eV": {"r²SCAN+rVV10": 0.09}}, {"quantity": "adsorption energy", "definition": "The energy of the adsorbed complex less that of the reactants apart. It's negative where the gas binds, before it reacts. Only places near the reacting sites were searched.", "eV": {"r²SCAN+rVV10": -0.98, "CCSD(T) on a cluster": -0.85, "HSE06-D3(BJ)": -0.9, "rev-vdW-DF2": -0.9, "RPBE": -0.45, "ωB97M-V": -0.88}, "agreement": "The slab's 4 methods with dispersion agree on the sign, and span 0.10 eV, or 10% of r²SCAN+rVV10's value. RPBE, without dispersion, has the same sign as r²SCAN+rVV10.", "zero_point_term_to_add_eV": {"r²SCAN+rVV10": 0.19}}, {"quantity": "reaction energy", "definition": "The energy of the products apart less that of the reactants apart. It's negative where the step releases energy. The surface after was relaxed from this path's end, and may not be in its lowest form.", "eV": {"r²SCAN+rVV10": -1.3, "CCSD(T) on a cluster": -1.29, "HSE06-D3(BJ)": -1.01, "rev-vdW-DF2": -1.18, "RPBE": -1.38, "ωB97M-V": -1.31}, "agreement": "The slab's 4 methods with dispersion agree on the sign, and span 0.30 eV, or 23% of r²SCAN+rVV10's value. RPBE, without dispersion, has the same sign as r²SCAN+rVV10.", "zero_point_term_to_add_eV": {"r²SCAN+rVV10": 0.02}}, {"quantity": "reaction energy before anything leaves", "definition": "The energy of the path's end less that of the reactants apart.", "eV": {"r²SCAN+rVV10": -1.68, "CCSD(T) on a cluster": -1.7, "HSE06-D3(BJ)": -1.48, "rev-vdW-DF2": -1.55, "RPBE": -1.25, "ωB97M-V": -1.74}, "agreement": "The slab's 4 methods with dispersion agree on the sign, and span 0.26 eV, or 15% of r²SCAN+rVV10's value. RPBE, without dispersion, has the same sign as r²SCAN+rVV10.", "zero_point_term_to_add_eV": {"r²SCAN+rVV10": 0.09}}, {"quantity": "desorption energy of what leaves", "definition": "The energy of the products apart less that of the path's end. It includes the surface's relaxation afterwards, and no barrier to it was searched for.", "eV": {"r²SCAN+rVV10": 0.38, "CCSD(T) on a cluster": 0.41, "HSE06-D3(BJ)": 0.47, "rev-vdW-DF2": 0.37, "RPBE": -0.13, "ωB97M-V": 0.43}, "agreement": "The slab's 4 methods with dispersion agree on the sign, and span 0.10 eV, or 26% of r²SCAN+rVV10's value. RPBE, without dispersion, has the opposite sign to r²SCAN+rVV10.", "zero_point_term_to_add_eV": {"r²SCAN+rVV10": -0.08}}], "rate_constants": {"about": "log₁₀ of rates in s⁻¹ over one saddle at one site, by harmonic transition-state theory. Each takes its method's energies, and r²SCAN+rVV10's quantum vibrations of the atoms that the zero-point terms cover, with those under 50 cm⁻¹ raised to that. The spread is that of the methods with dispersion. It isn't the whole error, since tunnelling, other paths, anharmonic motion and the other atoms' entropy are left out. None is given where a barrier is too low for the theory, or from a molecule that the method binds by under 3kT. They haven't been checked against measurements, and aren't rates of growth or etching.", "tables": [{"of": "From the adsorbed complex over saddle 1. The molecule can desorb instead, so this doesn't rank gases by how readily they react.", "rates": [{"celsius": 25, "log10_per_second": {"r²SCAN+rVV10": -10.0, "CCSD(T) on a cluster": -14.5, "HSE06-D3(BJ)": -11.3, "rev-vdW-DF2": -9.8, "RPBE": -13.1, "ωB97M-V": -12.2}, "spread_in_decades": 4.7}, {"celsius": 250, "log10_per_second": {"r²SCAN+rVV10": -1.1, "CCSD(T) on a cluster": -3.7, "HSE06-D3(BJ)": -1.9, "rev-vdW-DF2": -1.0, "RPBE": -2.9, "ωB97M-V": -2.4}, "spread_in_decades": 2.7}, {"celsius": 600, "log10_per_second": {"r²SCAN+rVV10": 3.5, "CCSD(T) on a cluster": 2.0, "HSE06-D3(BJ)": 3.1, "rev-vdW-DF2": 3.6, "RPBE": 2.4, "ωB97M-V": 2.7}, "spread_in_decades": 1.6}]}, {"of": "Backwards from the path's end over saddle 1. The molecule can desorb instead, so this doesn't rank gases by how readily they react.", "rates": [{"celsius": 25, "log10_per_second": {"r²SCAN+rVV10": -24.5, "CCSD(T) on a cluster": -31.7, "HSE06-D3(BJ)": -23.8, "rev-vdW-DF2": -23.6, "RPBE": null, "ωB97M-V": -29.5}, "spread_in_decades": 8.1}, {"celsius": 250, "log10_per_second": {"r²SCAN+rVV10": -10.2, "CCSD(T) on a cluster": -14.3, "HSE06-D3(BJ)": -9.8, "rev-vdW-DF2": -9.7, "RPBE": null, "ωB97M-V": -13.1}, "spread_in_decades": 4.6}, {"celsius": 600, "log10_per_second": {"r²SCAN+rVV10": -2.7, "CCSD(T) on a cluster": -5.2, "HSE06-D3(BJ)": -2.5, "rev-vdW-DF2": -2.5, "RPBE": null, "ωB97M-V": -4.5}, "spread_in_decades": 2.7}]}]}, "notes": ["A separate search over sites and conformers found no product of this equation alone that lies more than 0.05 eV below this path's.", "HSE06-D3(BJ)'s values are less sure, since the program warned of saddle 1 (dispersion reference change)."], "states": {"about": "All of these are r²SCAN+rVV10's, unless a key names another method. An atom's number is its place in the cell, and a bonded neighbour is any atom within about 1.3 times the sum of the covalent radii, which at a saddle can be a mere contact. Energies count from the surface before the step, with any arriving gas far away. An imaginary wavenumber is from DFT's curvature along a direction that the optimiser's model gave, so its size is a lower limit. Stiff vibrations are the harmonic ones above 1300 cm⁻¹, of the atoms around the reacting bonds alone. Bader's charges are left out where their basins were doubtful, and on a slab with covalent bonds between like atoms, where their signs can mislead. Löwdin's are on another scale, and are too positive by the electrons that their orbitals miss, as their mean shows. A slab's gap and edges are those of the whole thin slab at its k-points, surface states and underside included, so they aren't the material's own. Those points omit Γ, so they can overstate even the slab's gap, and serve only to compare states. Where a molecule has no bound empty level, its LUMO is a state of its box. The dipole is the whole cell's, and is positive where its positive end is on top.", "in_order": [{"state": "the surface before the step", "is": "a minimum", "lengths_Å": {"Si72–Si46": 2.35}, "stiff_vibrations_per_cm": [2175, 2223, 3802], "bonded_neighbours_Å": {"Si46": "Si37 2.35, Si43 2.35, Si72 2.35, Si45 2.35", "Si72": "H73 1.48, H74 1.49, O75 1.65, Si46 2.35"}, "loewdin_charges_e": {"Si46": -0.04, "Si72": 0.87, "mean of all atoms": 0.04}, "gap_eV": {"r²SCAN+rVV10": 1.42, "HSE06-D3(BJ)": 1.85}, "band_edges_from_the_vacuum_eV": {"r²SCAN+rVV10": {"highest_filled": -5.24, "lowest_empty": -3.81}, "HSE06-D3(BJ)": {"highest_filled": -5.49, "lowest_empty": -3.64}}, "dipole_e_Å": -0.12}, {"state": "the first arriving gas", "is": "a molecule of HF", "lengths_Å": {"F77–H78": 0.92}, "stiff_vibrations_per_cm": [4095], "bonded_neighbours_Å": {"F77": "H78 0.92", "H78": "F77 0.92"}, "loewdin_charges_e": {"F77": -0.46, "H78": 0.53, "mean of all atoms": 0.04}, "homo_lumo_gap_eV": {"r²SCAN+rVV10": 9.73, "HSE06-D3(BJ)": 10.74}}, {"state": "the second arriving gas", "is": "a molecule of H₂O", "lengths_Å": {"O79–H80": 0.96}, "stiff_vibrations_per_cm": [1643, 3811, 3912], "bonded_neighbours_Å": {"O79": "H80 0.96, H81 0.96", "H80": "O79 0.96"}, "loewdin_charges_e": {"O79": -0.73, "H80": 0.43, "mean of all atoms": 0.04}, "homo_lumo_gap_eV": {"r²SCAN+rVV10": 7.22, "HSE06-D3(BJ)": 7.97}}, {"state": "the adsorbed complex", "is": "a minimum off the path, the lowest that was found with the gas whole, which may lie at another site", "energy_eV": -0.98, "lengths_Å": {"O79–H78": 1.54, "F77–H78": 0.97, "O79–H80": 0.97, "F77–H76": 1.78, "H80–O75": 2.07}, "stiff_vibrations_per_cm": [1624, 2190, 2203, 3042, 3561, 3659, 3789], "bonded_neighbours_Å": {"O75": "H76 0.97, Si72 1.65", "H76": "O75 0.97", "F77": "H78 0.97", "H78": "F77 0.97", "O79": "H81 0.96, H80 0.97", "H80": "O79 0.97"}, "loewdin_charges_e": {"O75": -0.77, "H76": 0.41, "F77": -0.48, "H78": 0.46, "O79": -0.65, "H80": 0.42, "mean of all atoms": 0.04}, "gap_eV": {"r²SCAN+rVV10": 1.42, "HSE06-D3(BJ)": 1.85}, "dipole_e_Å": -0.32}, {"state": "the path's start", "is": "a minimum", "energy_eV": -0.92, "lengths_Å": {"Si72–F77": 3.69, "O79–H78": 1.53, "Si46–H80": 5.94, "F77–H78": 0.97, "O79–H80": 0.97, "Si72–Si46": 2.35}}, {"state": "saddle 1", "is": "a saddle", "energy_eV": 0.27, "lengths_Å": {"Si72–F77": 1.73, "O79–H78": 1.05, "Si46–H80": 3.71, "F77–H78": 1.37, "O79–H80": 1.01, "Si72–Si46": 2.68}, "angles_deg": {"H78–F77–Si72": 126, "Si46–Si72–F77": 87, "F77–H78–O79": 173, "H80–O79–H78": 106, "O79–H80–Si46": 84, "Si72–Si46–H80": 81}, "imaginary_wavenumber_per_cm": 87, "stiff_vibrations_per_cm": [1642, 1684, 2159, 2208, 2379, 2950, 3116, 3860], "bonded_neighbours_Å": {"Si46": "Si43 2.36, Si37 2.36, Si45 2.37, Si72 2.68", "Si72": "H74 1.48, H73 1.49, O75 1.66, F77 1.73, Si46 2.68", "F77": "Si72 1.73", "H78": "O79 1.05", "O79": "H81 1.00, H80 1.01, H78 1.05", "H80": "O79 1.01"}, "loewdin_charges_e": {"Si46": -0.18, "Si72": 1.15, "F77": -0.48, "H78": 0.43, "O79": -0.5, "H80": 0.41, "mean of all atoms": 0.04}, "gap_eV": {"r²SCAN+rVV10": 1.41, "HSE06-D3(BJ)": 1.83}, "dipole_e_Å": 0.24}, {"state": "intermediate 1", "is": "a minimum", "energy_eV": 0.11, "lengths_Å": {"Si72–F77": 1.64, "O79–H78": 1.0, "Si46–H80": 3.44, "F77–H78": 1.58, "O79–H80": 1.01, "Si72–Si46": 3.42}}, {"state": "saddle 2", "is": "a saddle", "energy_eV": 0.16, "lengths_Å": {"Si72–F77": 1.65, "O79–H78": 1.01, "Si46–H80": 2.87, "F77–H78": 1.53, "O79–H80": 0.99, "Si72–Si46": 3.58}, "angles_deg": {"H78–F77–Si72": 130, "Si46–Si72–F77": 82, "F77–H78–O79": 170, "H80–O79–H78": 106, "O79–H80–Si46": 115, "Si72–Si46–H80": 78}, "imaginary_wavenumber_per_cm": 266, "stiff_vibrations_per_cm": [1644, 1658, 2305, 2337, 2706, 3016, 3311, 3881], "bonded_neighbours_Å": {"Si46": "Si43 2.36, Si37 2.36, Si45 2.37", "Si72": "H73 1.46, H74 1.47, O75 1.63, F77 1.65", "F77": "Si72 1.65", "H78": "O79 1.01", "O79": "H80 0.99, H78 1.01, H81 1.02", "H80": "O79 0.99"}, "loewdin_charges_e": {"Si46": -0.34, "Si72": 1.34, "F77": -0.48, "H78": 0.44, "O79": -0.48, "H80": 0.43, "mean of all atoms": 0.04}, "gap_eV": {"r²SCAN+rVV10": 1.4, "HSE06-D3(BJ)": 1.82}, "dipole_e_Å": 0.56}, {"state": "the path's end", "is": "a minimum", "energy_eV": -1.68, "lengths_Å": {"Si72–F77": 1.61, "O79–H78": 0.96, "Si46–H80": 1.49, "F77–H78": 2.02, "O79–H80": 2.88, "Si72–Si46": 4.18}, "stiff_vibrations_per_cm": [1644, 2166, 2254, 2299, 3768, 3862, 3886], "bonded_neighbours_Å": {"Si46": "H80 1.49, Si37 2.35, Si43 2.35, Si45 2.35", "Si72": "H73 1.47, H74 1.48, F77 1.61, O75 1.62", "F77": "Si72 1.61", "H78": "O79 0.96", "O79": "H81 0.96, H78 0.96", "H80": "Si46 1.49"}, "loewdin_charges_e": {"Si46": 0.16, "Si72": 1.4, "F77": -0.49, "H78": 0.42, "O79": -0.73, "H80": -0.06, "mean of all atoms": 0.04}, "gap_eV": {"r²SCAN+rVV10": 1.42, "HSE06-D3(BJ)": 1.85}, "dipole_e_Å": 0.01}, {"state": "the surface after the step", "is": "a minimum", "lengths_Å": {"Si46–H80": 1.5}, "stiff_vibrations_per_cm": [2146], "bonded_neighbours_Å": {"Si46": "H80 1.50, Si37 2.35, Si45 2.35, Si43 2.35", "H80": "Si46 1.50"}, "loewdin_charges_e": {"Si46": 0.15, "H80": -0.05, "mean of all atoms": 0.04}, "gap_eV": {"r²SCAN+rVV10": 1.42, "HSE06-D3(BJ)": 1.85}, "band_edges_from_the_vacuum_eV": {"r²SCAN+rVV10": {"highest_filled": -5.04, "lowest_empty": -3.62}, "HSE06-D3(BJ)": {"highest_filled": -5.27, "lowest_empty": -3.43}}, "dipole_e_Å": 0.0}, {"state": "the first leaving gas", "is": "a molecule of H₂O", "lengths_Å": {"O79–H78": 0.96}, "stiff_vibrations_per_cm": [1643, 3812, 3913], "bonded_neighbours_Å": {"H78": "O79 0.96", "O79": "H81 0.96, H78 0.96"}, "loewdin_charges_e": {"H78": 0.43, "O79": -0.73, "mean of all atoms": 0.04}, "homo_lumo_gap_eV": {"r²SCAN+rVV10": 7.22, "HSE06-D3(BJ)": 7.97}}, {"state": "the second leaving gas", "is": "a molecule of SiH₃OF", "lengths_Å": {"Si72–F77": 1.59}, "stiff_vibrations_per_cm": [2243, 2288, 3886], "bonded_neighbours_Å": {"Si72": "H73 1.47, H74 1.48, F77 1.59, O75 1.63", "F77": "Si72 1.59"}, "loewdin_charges_e": {"Si72": 1.44, "F77": -0.5, "mean of all atoms": 0.06}, "homo_lumo_gap_eV": {"r²SCAN+rVV10": 7.78, "HSE06-D3(BJ)": 8.27}}]}, "structures": {"about": "Positions in Å of the reacting groups and the atoms that hold them, with the vacuum along +z. The minima and saddles are r²SCAN+rVV10's. The slab is periodic in its plane, so two bonded atoms may be printed a cell apart.", "the path's start": "Si37 5.76 5.55 13.78; Si43 1.94 5.55 13.77; Si45 3.85 2.22 13.77; Si46 3.84 4.43 14.57; Si72 3.82 4.52 16.92; H73 4.89 3.64 17.44; H74 2.51 3.99 17.40; O75 4.06 6.07 17.37; H76 3.36 6.52 17.86; F77 2.02 7.23 18.66; H78 1.15 6.95 18.33; O79 -0.20 6.47 17.81; H80 -0.71 7.11 17.30; H81 -0.13 5.69 17.24", "saddle 1": "Si37 5.70 5.51 13.81; Si43 1.99 5.51 13.77; Si45 3.84 2.28 13.82; Si46 3.84 4.44 14.79; Si72 4.51 3.72 17.28; H73 5.70 3.46 16.42; H74 3.48 2.66 17.27; O75 5.39 3.61 18.69; H76 4.94 3.84 19.51; F77 3.68 5.13 17.83; H78 2.41 5.50 17.47; O79 1.45 5.89 17.28; H80 1.59 6.70 16.70; H81 0.93 5.25 16.73", "saddle 2": "Si37 5.68 5.50 13.81; Si43 2.03 5.49 13.75; Si45 3.84 2.32 13.82; Si46 3.84 4.45 14.85; Si72 4.45 2.85 17.99; H73 5.62 3.60 17.56; H74 3.74 1.99 17.03; O75 4.89 2.03 19.33; H76 4.36 1.27 19.59; F77 3.31 3.94 18.50; H78 2.34 4.80 17.68; O79 1.69 5.47 17.29; H80 2.22 6.00 16.64; H81 1.01 4.98 16.72", "the path's end": "Si37 5.77 5.55 13.77; Si43 1.92 5.56 13.79; Si45 3.85 2.22 13.78; Si46 3.85 4.44 14.53; Si72 4.70 2.73 18.25; H73 5.82 3.42 17.59; H74 3.74 2.08 17.34; O75 5.36 1.68 19.30; H76 4.83 0.97 19.66; F77 3.85 3.84 19.04; H78 2.53 5.17 18.31; O79 1.95 5.71 17.77; H80 3.86 4.46 16.03; H81 1.22 5.13 17.54"}, "run_times": ["relaxations with the learned potential PET-MAD and D3(BJ) (76 atoms): 63 s on 8 vCPUs (AMD EPYC).", "r²SCAN+rVV10 relaxation, with the learned potential PET-MAD choosing the steps, 14 runs (72 to 81 atoms): 22 to 122 s each on 16 vCPUs (AMD EPYC, Intel Xeon).", "r²SCAN+rVV10 single point, with a search for lower electronic states, 19 runs (72 to 81 atoms): 43 to 131 s each on 16 vCPUs (AMD EPYC, Intel Xeon, Intel Xeon 6975P-C).", "search for the step's paths with the learned potential PET-MAD and D3(BJ) (81 atoms): 2,803 s on 16 vCPUs (AMD EPYC).", "starts for a second search with the learned potential PET-MAD and D3(BJ) (81 atoms): 232 s on 8 vCPUs (AMD EPYC).", "searches for saddles and their ends with a learned potential, and not DFT (81 atoms): 300 s on one shared H100.", "single points on a second search's paths with the learned potential PET-MAD and D3(BJ) (81 atoms): 102 s on 4 vCPUs (Intel Xeon).", "r²SCAN+rVV10 relaxation of a molecule in the DFT code, with the learned potential PET-MAD choosing the steps, 5 runs (2 to 6 atoms): 11 to 29 s each on 8 vCPUs (AMD EPYC, Intel Xeon).", "r²SCAN+rVV10 single point of a molecule in the DFT code, with a search for lower electronic states, 5 runs (2 to 6 atoms): 12 to 41 s each on 8 vCPUs (AMD EPYC).", "r²SCAN+rVV10 search for saddles and their ends in the DFT code, with the learned potential PET-MAD choosing the steps (81 atoms): 1,072 s on 16 vCPUs (AMD EPYC).", "search for the lowest product with the learned potential PET-MAD and D3(BJ), 2 runs (78 to 81 atoms): 67 to 85 s each on 16 vCPUs (AMD EPYC).", "first guesses at the step's saddles with the learned potential PET-MAD and D3(BJ) (78 atoms): 272 s on 16 vCPUs (AMD EPYC).", "relaxations with a learned potential, and not DFT (72 atoms): 13 s on one shared H100.", "checks of the proposed structures with the learned potential PET-MAD and D3(BJ) (78 atoms): 37 s on 8 vCPUs (AMD EPYC).", "rev-vdW-DF2 single point of a molecule in the DFT code, with a search for lower electronic states, 4 runs (2 to 6 atoms): 9 to 23 s each on 8 vCPUs (AMD EPYC, Intel Xeon).", "RPBE single point of a molecule in the DFT code, with a search for lower electronic states, 4 runs (2 to 6 atoms): 6 to 12 s each on 8 vCPUs (AMD EPYC, Intel Xeon).", "HSE06-D3(BJ) single point of a molecule in the DFT code, with a search for lower electronic states, 4 runs (2 to 6 atoms): 12 to 24 s each on 8 vCPUs (AMD EPYC).", "ωB97M-V single point of a molecule in the DFT code, with a search for lower electronic states, 4 runs (2 to 6 atoms): 30 to 64 s each on 8 vCPUs (AMD EPYC, Intel Xeon).", "rev-vdW-DF2 single point, with a search for lower electronic states (76 atoms): 54 s on 16 vCPUs (Intel Xeon).", "RPBE single point, with a search for lower electronic states (76 atoms): 40 s on 16 vCPUs (AMD EPYC).", "HSE06-D3(BJ) single point, with a search for lower electronic states (76 atoms): 14 s on one H200.", "ωB97M-V single point, with a search for lower electronic states (76 atoms): 36 s on one H200.", "rev-vdW-DF2 single points on 5 structures in the DFT code, with a search for lower electronic states (81 atoms): 245 s on 16 vCPUs (Intel Xeon).", "RPBE single points on 5 structures in the DFT code, with a search for lower electronic states (81 atoms): 136 s on 16 vCPUs (AMD EPYC).", "HSE06-D3(BJ) single points on 5 structures in the DFT code, with a search for lower electronic states (81 atoms): 66 s on one H200.", "ωB97M-V single points on 5 structures in the DFT code, with a search for lower electronic states (81 atoms): 198 s on one H200.", "r²SCAN+rVV10 force constants by finite differences in the DFT code, 6 runs (72 to 81 atoms): 281 to 1,031 s each on 16 vCPUs (AMD EPYC, Intel Xeon).", "r²SCAN+rVV10 force constants by finite differences in the DFT code, 4 runs (2 to 6 atoms): 25 to 98 s each on 8 vCPUs (AMD EPYC).", "search for adsorbed complexes with the learned potential PET-MAD and D3(BJ), 2 runs (81 atoms): 618 to 836 s each on 16 vCPUs (AMD EPYC).", "single points of a molecule or a capped cluster in HSE06-D3(BJ), ωB97M-V, r²SCAN+rVV10, in a triple-zeta basis, in the DFT code, 10 runs (2 to 23 atoms): 3 to 16 s each on 8 vCPUs (AMD EPYC).", "CCSD(T) of a molecule or a capped cluster in a triple-zeta basis, with MP2 in a quadruple-zeta one, in the DFT code, 5 runs (18 to 23 atoms): 53 to 126 s each on 16 vCPUs (AMD EPYC).", "CCSD(T) of a molecule or a capped cluster in a triple-zeta basis, with MP2 in a quadruple-zeta one, in the DFT code, 5 runs (2 to 14 atoms): 4 to 42 s each on 8 vCPUs (AMD EPYC)."]}